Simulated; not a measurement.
{"material": "amorphous Mg₅₄Si₄₆ oxynitride with 39% N", "family": "silicate, aluminate and oxynitride glasses", "design": {"Al": 0, "Mg": 54, "Sr": 0, "La": 0, "Y": 0, "Sc": 0, "Ta": 0, "Ti": 0, "nitrogen": 39}, "nominal_atomic_percent": {"Mg": 24.3, "Si": 20.7, "O": 33.54, "N": 21.45}, "method": "A learned potential (a NEP fitted to r²SCAN) cooled 16 melts of about 401 atoms from 3993 K at 7 K/ps in LAMMPS. Anions were kept from pairing in the melts, and any percentage of N in the name is of the anions. The densities and neighbours are the potential's, at 300 K, over the 16 that stayed amorphous. The mean coordination counts the anions around a cation, which lie within 2.7 Å of Mg and 2.1 Å of Si, or 0.1 Å more for nitrogen. The neighbours are counted in the same way. The rest are means over small cells, which the potential quenched faster. r²SCAN in the DFT code relaxed the atoms without spin, in a cell whose volume the potential had set, and HSE06 was run on the result. A gap lies between a cell's highest filled and lowest empty levels at Γ, so tail and defect states count. The formation energy is from the elements' crystals and O₂ and N₂ molecules, with no correction. The quench is many orders of magnitude faster than any real melt's, and the glass has no hydrogen or pores, so a deposited film may be denser or lighter. This composition may crystallise, unmix or lose nitrogen when it is really melted.", "check_against_measurements": {"summary": "This method's density was compared with 56 measurements on bulk silicate, aluminate and oxynitride glasses, of which 23 were new after the potential's last refit. It was 4% low on average and 11% low at worst, in the only glass with Ta, and a change between two glasses was off by 3.7% (root mean square). Only one glass had Ti, and every one with nitrogen also had Mg, Sr, Sc, Y or La. The number density is the same quantity over the known mean mass, so it has the same errors. No deposited film was compared, and nor was any gap, formation energy or coordination number.", "properties": {"density": {"bar": "met", "least_change_taken_as_resolved": "8%"}, "number density": {"bar": "met", "least_change_taken_as_resolved": "8%"}}}, "density_g_per_cm3": {"mean": 2.824, "standard_error": 0.006}, "atoms_per_nm3": {"mean": 84.651, "standard_error": 0.166}, "mean_coordination": {"mean": 4.423, "standard_error": 0.009}, "formation_energy_ev_per_atom": {"mean": -2.159, "standard_error": 0.012}, "r2scan_gap_ev": {"mean": 3.003, "standard_error": 0.122}, "hse06_gap_ev": {"mean": 3.862, "standard_error": 0.127}, "each_glass_density_g_per_cm3": [2.767, 2.83, 2.816, 2.829, 2.821, 2.853, 2.831, 2.8, 2.803, 2.832, 2.846, 2.837, 2.851, 2.821, 2.81, 2.844], "neighbours": {"Mg": {"O": {"number": 3.201, "distance_angstrom": 2.097}, "N": {"number": 1.584, "distance_angstrom": 2.216}}, "Si": {"O": {"number": 1.836, "distance_angstrom": 1.662}, "N": {"number": 2.163, "distance_angstrom": 1.725}}}, "small_cells": {"asked": 6, "relaxed": 6, "with_hse06": 6, "whose_relaxation_ended_early": 0, "with_crystalline_order": 0}, "run_times": ["a learned potential's quench at 7 K/ps in LAMMPS, 4 melts to a run, 4 runs (400 to 402 atoms): 5,116 to 6,019 s each on 4 vCPUs (AMD EPYC).", "a learned potential's quench of 6 small cells in LAMMPS (82 atoms): 375 s on 4 vCPUs (AMD EPYC).", "r²SCAN relaxation, 6 runs (78 to 82 atoms): 18 to 30 s each on 16 vCPUs (AMD EPYC).", "r²SCAN single point, 6 runs (78 to 82 atoms): 5 to 9 s each on 16 vCPUs (AMD EPYC).", "HSE06 single point, 6 runs (78 to 82 atoms): 20 to 23 s each on 16 vCPUs (AMD EPYC)."]}